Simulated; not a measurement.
{"formula": "BaIn2Al2", "space_group": "I4/mmm", "property": "relaxed structure and formation energy", "method": {"name": "r²SCAN", "program": "dft", "known_error": "On alloys and other crystals with few anions or none in our tests, it missed measured formation enthalpies by 0.05 eV per atom and volumes by 1.5% on average. Its competing phases and elements may have used any of our builds. Put on one zero, their energies agreed within 0.13 meV per atom in nine of ten, but about one magnetic run in fifty ended in another state."}, "notes": ["A learned potential took the relaxation's first steps, and DFT finished it. No distortion of lower symmetry was looked for, except any that an order of spins or orbitals brings, so the crystal may be unstable against one.", "The hull is built from a list of measured and predicted phases of these elements, in the same method. Most of those were relaxed by a learned potential and then loosely by DFT, which in a few left the potential's cell as it was.", "The states at the Fermi level are averaged over about 0.1 eV.", "The formation energy is relative to bcc Ba, tetragonal In and fcc Al."], "caution": "Some of these results are doubtful; see the notes after them.", "structure": {"cell": {"a": 4.815, "c": 11.496}, "sites": [["Ba", "2a", 0, 0, 0], ["In", "4d", 0, 0.5, 0.25], ["Al", "4e", 0, 0, 0.3854]], "relaxed_in": "r²SCAN", "before_relaxation": {"source": "a calculated one from the Open Quantum Materials Database", "space_group": "I4/mmm", "cell": {"a": 4.845, "c": 11.503}, "sites": [["Ba", "2a", 0, 0, 0], ["In", "4d", 0, 0.5, 0.25], ["Al", "4e", 0, 0, 0.3858]]}}, "values": {"formation_energy_eV_per_atom": -0.389, "energy_above_hull_meV_per_atom": 7, "cohesive_energy_eV_per_atom": 3.19, "band_gap_eV": 0.0, "states_at_fermi_level_per_eV_per_atom": 0.2, "unenhanced_sommerfeld_coefficient_mJ_per_K2_per_mol_of_atoms": 0.47, "density_g_per_cm3": 5.25, "volume_Å3_per_atom": 26.65, "magnetic_order": "none", "dimensions_of_bonding": 3, "is_polar": false, "nearest_neighbours_Å": {"Al–Al": 2.63, "In–Al": 2.87, "Ba–Al": 3.65}, "neighbours": {"Ba": "8 Al at 3.65 Å and 8 In at 3.75 Å", "In": "4 Al at 2.87 Å, 4 In at 3.40 Å and 4 Ba at 3.75 Å [distorted cuboctahedron]", "Al": "1 Al at 2.63 Å, 4 In at 2.87 Å and 4 Ba at 3.65 Å"}, "lowest_mixture_of_other_formulas": [{"formula": "BaAl4", "space_group": "I4/mmm", "share_of_atoms": 0.5, "formation_energy_eV_per_atom": -0.28, "structure_is_from": "the Materials Project"}, {"formula": "BaIn4", "space_group": "I4/mmm", "share_of_atoms": 0.5, "formation_energy_eV_per_atom": -0.513, "structure_is_from": "the Materials Project"}], "energy_above_that_mixture_meV_per_atom": 7}, "notes_on_the_results": {"notes": ["Learned potentials relaxed some other structures of this formula and put them higher, and DFT didn't calculate them, so one may still be lower.", "The relaxed crystal is itself among the listed phases, one from OQMD.", "No moments survive from a start with parallel spins.", "Its electrons could fill whole bands, but these overlap the next by at least 0.98 eV."]}, "run_times": {"relaxation_and_ground_state": ["The learned potential PET-MAD, first guess at the structure, which DFT may not use (5 atoms): 11 s on 4 vCPUs (AMD EPYC).", "r²SCAN single point, 4 runs (5 atoms): from 6 s (600 k-points) to 7 s (243 k-points, light settings) on 4 vCPUs (AMD EPYC), summing to 27 s.", "r²SCAN relaxation (5 atoms, 288 k-points, 5 steps): 9 s on 4 vCPUs (AMD EPYC).", "r²SCAN single point with band energies (5 atoms, 400 k-points, bands at 153 k-points): 15 s on 4 vCPUs (AMD EPYC).", "Together these used 4.1 vCPU-minutes."]}}